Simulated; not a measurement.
{"formula": "Ca2Ag3Ga4Al", "space_group": "P-4m2", "property": "Bader charges", "method": {"name": "r²SCAN, with Bader's analysis of the density", "program": "our DFT code", "known_error": "In our tests on over 100 crystals, our DFT code's and VASP's mean charges of an element differed by 0.01 e in the median, and by about 0.3 e at most, in perchlorates, where our DFT code's match a calculation with all the electrons."}, "notes": ["Sites are numbered by element in the order of the structure's list, and are given only where an element's atoms differ by 0.05 e or more.", "A Bader charge is not an oxidation state: in a salt it's usually smaller, and in an alloy it also counts how the atoms share the space.", "Our own script averages the atoms' charges, and gives any maximum of the density on a bond between two like atoms of a non-metal or metalloid to those atoms.", "Electrons between the atoms, as in an electride, count as an atom's unless the density has a maximum there."], "values": {"mean_charges_e": {"Ca": 1.42, "Ag": -0.77, "Ga": -0.38, "Al": 1.02}, "charges_of_unlike_sites_e": {"Ag1": -0.68, "Ag2": -0.82, "Ga1": 0.04, "Ga2": 0.04, "Ga3": -0.81}, "mean_basin_volumes_Å3": {"Ca": 14.7, "Ag": 24.3, "Ga": 21.6, "Al": 13.6}}, "structure": {"cell": {"a": 4.203, "c": 11.468}, "sites": [["Ca", "2g", 0, 0.5, 0.2471], ["Ag", "1a", 0, 0, 0], ["Ag", "2g", 0, 0.5, 0.6405], ["Ga", "1c", 0.5, 0.5, 0.5], ["Ga", "1d", 0, 0, 0.5], ["Ga", "2g", 0, 0.5, 0.8622], ["Al", "1b", 0.5, 0.5, 0]], "relaxed_in": "r²SCAN", "starting_structure": "a calculated one from the Alexandria database"}, "ground_state": {"method": "r²SCAN", "program": "our DFT code", "energy_above_hull_meV_per_atom": 61, "magnetic_order": "none"}, "run_times": {"this_property": ["Our DFT code, r²SCAN single point with Bader charges (10 atoms, 432 k-points): 36 s on 4 vCPUs (AMD EPYC)."]}}